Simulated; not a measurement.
{"material": "amorphous Nb₀.₈Si₀.₂O₂.₄ on Si", "family": "amorphous insulators on silicon, germanium and other cubic channels", "design": {"channel": "Si", "host": "Nb", "guest": "Si", "share": 0.2, "nitrogen": 0}, "what": "one periodic stack of amorphous Nb₀.₈Si₀.₂O₂.₄ and Si(001), with two interfaces", "formula": "Nb28O100Si95", "method": "A stack is periodic, with two abrupt interfaces on Si(001), and has no native oxide, interlayer, hydrogen or fixed charge. The insulator has just enough extra anions to take the electrons of the faces' cut bonds. The insulator was melted and quenched between the faces by the learned potential PET-MAD, with every mass set to 25 u, under restraints that keep the channel whole, its back bonds free of anions, the anions apart and the film unpolarised. Then r²SCAN relaxed it for up to about eight steps at one k-point, with the channel's inner planes held, and lined up the two sides by the potentials at their atoms. The insulator's edges are medians over 6 cells of the glass alone, which PET-MAD quenched and r²SCAN relaxed. They are from PBE0 with 1/ε∞ of exact exchange, in one snapshot of PET-MAD's zero-point and 300 K vibrations. The channel's edges are HSE06's at r²SCAN's lattice, with the valence edge raised as spin–orbit coupling raises r²SCAN's. The code is our DFT code, but for the channel's lattice and spin–orbit shift and the glass's ε∞, which are VASP's.", "check_against_measurements": {"summary": "This method failed its check, against internal photoemission from one group on 12 channels and photoemission from seven groups on silicon. Between channels, a change in the insulator's conduction edge over the channel's valence edge was 0.68 eV off (root mean square), where 0.5 was allowed and predicting no change gives 0.70. A change of insulator was 0.69 eV off for electrons, against 0.64, and 0.87 for holes, against 0.92. Without silica, both were about twice as far off as predicting no change. Against internal photoemission, the conduction edges of insulators other than silica lay 0.5 eV too low on silicon, on average, and 0.5 eV too high on germanium. Barriers for holes were 0.7 eV too high on average, and Al₂O₃'s and HfO₂'s on silicon 0.9 to 2.3 eV too high. Nine of the alloy channels weren't compared, SiGe among them. The channel's gap, which the barrier for electrons subtracts, is unchecked, as are the density, the permittivity and the bonds.", "properties": {}}, "caveats": ["The potential feels no long-range field, and it sets where the ions near the interface end up, and so the interface's dipole. Melting eight pairs again in r²SCAN moved their mean barriers by up to 0.7 eV, and the standard errors leave that out.", "A stack has a gap if r²SCAN gives it over 0.3 eV at its one k-point. The others are averaged in, and the mean is unsound if they are the majority.", "By our own rule, a cell is partly crystallised if its cations' strongest Bragg peak is over half a perfect crystal's. Glassy ones have 0.15 to 0.4 of it, and some lie between.", "The hybrid's gaps of these glasses can miss those of real films by about 2 eV either way. Silica's is 9.9 eV against a measured 8.9 (Afanas'ev and Stesmans, 2000)."], "this_stack": {"electron_barrier_ev": null, "hole_barrier_ev": null, "r2scan_gap_at_one_k_point_ev": 0.07}, "mean_of_all_stacks": {"electron_barrier_ev": null, "hole_barrier_ev": null, "percent_with_a_gap": 10.0}, "partly_crystallised": false, "strongest_bragg_peak_of_the_cations": 0.255, "mean_atom_of_the_channel_faces": {"bonds_to_insulator_anions": 2.062, "bonds_to_insulator_cations": 0.0, "bonds_along_the_face": 0.0, "share_with_under_four_bonds": 0.0}, "largest_force_left_ev_angstrom": 0.039, "quench_ps": 13.8, "structure_from_learned_potential": {"lattice_angstrom": [[10.88, 0.0, 0.0], [0.0, 10.88, 0.0], [0.0, 0.0, 36.666]], "sites_fractional": [["Si", 0.9818, 0.9794, 0.3719], ["Si", 0.272, 0.2767, 0.3706], ["Si", 0.022, 0.5307, 0.3713], ["Si", 0.2402, 0.7219, 0.3716], ["Si", 0.5349, 0.0179, 0.3728], ["Si", 0.7318, 0.2332, 0.3743], ["Si", 0.4705, 0.4877, 0.3716], ["Si", 0.7664, 0.7849, 0.3717], ["Si", 0.1252, 0.3807, 0.3345], ["Si", 0.3811, 0.125, 0.3372], ["Si", 0.1299, 0.8729, 0.3366], ["Si", 0.372, 0.6214, 0.3306], ["Si", 0.6237, 0.3781, 0.3375], ["Si", 0.876, 0.1277, 0.3359], ["Si", 0.6325, 0.885, 0.3311], ["Si", 0.8732, 0.6336, 0.336], ["Si", 0.0007, 0.2518, 0.2981], ["Si", 0.2528, 0.0014, 0.299], ["Si", 0.0021, 0.7524, 0.2977], ["Si", 0.2476, 0.4986, 0.295], ["Si", 0.502, 0.2514, 0.2982], ["Si", 0.7566, 0.0071, 0.2955], ["Si", 0.5023, 0.7527, 0.2971], ["Si", 0.7502, 0.5017, 0.2991], ["Si", 0.125, 0.125, 0.2596], ["Si", 0.375, 0.375, 0.2596], ["Si", 0.125, 0.625, 0.2596], ["Si", 0.375, 0.875, 0.2596], ["Si", 0.625, 0.125, 0.2596], ["Si", 0.875, 0.375, 0.2596], ["Si", 0.625, 0.625, 0.2596], ["Si", 0.875, 0.875, 0.2596], ["Si", 0.0, 0.0, 0.2225], ["Si", 0.25, 0.25, 0.2225], ["Si", 0.0, 0.5, 0.2225], ["Si", 0.25, 0.75, 0.2225], ["Si", 0.5, 0.0, 0.2225], ["Si", 0.75, 0.25, 0.2225], ["Si", 0.5, 0.5, 0.2225], ["Si", 0.75, 0.75, 0.2225], ["Si", 0.125, 0.375, 0.1854], ["Si", 0.375, 0.125, 0.1854], ["Si", 0.125, 0.875, 0.1854], ["Si", 0.375, 0.625, 0.1854], ["Si", 0.625, 0.375, 0.1854], ["Si", 0.875, 0.125, 0.1854], ["Si", 0.625, 0.875, 0.1854], ["Si", 0.875, 0.625, 0.1854], ["Si", 0.0, 0.25, 0.1484], ["Si", 0.25, 0.0, 0.1484], ["Si", 0.0, 0.75, 0.1484], ["Si", 0.25, 0.5, 0.1484], ["Si", 0.5, 0.25, 0.1484], ["Si", 0.75, 0.0, 0.1484], ["Si", 0.5, 0.75, 0.1484], ["Si", 0.75, 0.5, 0.1484], ["Si", 0.125, 0.125, 0.1113], ["Si", 0.375, 0.375, 0.1113], ["Si", 0.125, 0.625, 0.1113], ["Si", 0.375, 0.875, 0.1113], ["Si", 0.625, 0.125, 0.1113], ["Si", 0.875, 0.375, 0.1113], ["Si", 0.625, 0.625, 0.1113], ["Si", 0.875, 0.875, 0.1113], ["Si", 0.9996, 0.0012, 0.0721], ["Si", 0.2449, 0.2555, 0.0744], ["Si", 0.9911, 0.5104, 0.0753], ["Si", 0.2453, 0.7534, 0.0734], ["Si", 0.5037, 0.9974, 0.0769], ["Si", 0.7462, 0.2556, 0.0735], ["Si", 0.5003, 0.501, 0.0735], ["Si", 0.7509, 0.7529, 0.0717], ["Si", 0.1166, 0.3906, 0.0396], ["Si", 0.3766, 0.1211, 0.0433], ["Si", 0.1137, 0.8667, 0.0342], ["Si", 0.3798, 0.6307, 0.0372], ["Si", 0.6196, 0.378, 0.0344], ["Si", 0.8743, 0.1361, 0.036], ["Si", 0.6251, 0.8847, 0.0364], ["Si", 0.8755, 0.6285, 0.0326], ["Si", 0.9736, 0.2919, 0.0009], ["Si", 0.2697, 0.9837, 0.0058], ["Si", 0.0157, 0.7023, 0.9857], ["Si", 0.2334, 0.5255, 0.0025], ["Si", 0.5042, 0.2252, 0.0025], ["Si", 0.7243, 0.037, 0.0002], ["Si", 0.4759, 0.7836, 0.0008], ["Si", 0.7598, 0.4869, 0.9962], ["Nb", 0.4068, 0.6503, 0.8731], ["Si", 0.5084, 0.0695, 0.6796], ["O", 0.1132, 0.1854, 0.8445], ["O", 0.5009, 0.4054, 0.7721], ["O", 0.3096, 0.677, 0.6294], ["O", 0.3716, 0.8857, 0.9893], ["Nb", 0.2217, 0.9291, 0.6907], ["Nb", 0.835, 0.3584, 0.8207], ["O", 0.2804, 0.7398, 0.701], ["Nb", 0.6869, 0.0908, 0.8577], ["Nb", 0.9981, 0.7799, 0.8358], ["O", 0.6995, 0.2274, 0.7709], ["Si", 0.65, 0.6233, 0.8207], ["Nb", 0.5707, 0.6741, 0.5674], ["O", 0.5362, 0.912, 0.8009], ["O", 0.2358, 0.4297, 0.5407], ["O", 0.9506, 0.3947, 0.8533], ["O", 0.877, 0.8797, 0.3847], ["O", 0.2685, 0.5514, 0.7626], ["O", 0.507, 0.573, 0.4057], ["O", 0.5715, 0.1184, 0.7163], ["O", 0.3545, 0.3245, 0.6065], ["Si", 0.2765, 0.811, 0.6134], ["Nb", 0.6871, 0.4257, 0.525], ["Nb", 0.0784, 0.2193, 0.7128], ["O", 0.1848, 0.0917, 0.4664], ["O", 0.0638, 0.6529, 0.7474], ["O", 0.5353, 0.7271, 0.964], ["Nb", 0.4374, 0.571, 0.7687], ["O", 0.6315, 0.1268, 0.3858], ["O", 0.5895, 0.976, 0.6547], ["O", 0.6224, 0.8121, 0.5972], ["O", 0.1113, 0.0576, 0.6898], ["O", 0.2817, 0.9845, 0.875], ["O", 0.6846, 0.5993, 0.5342], ["O", 0.3254, 0.7557, 0.406], ["O", 0.6976, 0.5481, 0.9595], ["O", 0.0635, 0.2606, 0.9664], ["Nb", 0.5041, 0.7502, 0.4204], ["O", 0.9776, 0.0092, 0.772], ["Nb", 0.3524, 0.3073, 0.6673], ["O", 0.5271, 0.7469, 0.6603], ["O", 0.017, 0.6012, 0.8193], ["O", 0.7452, 0.9521, 0.7519], ["O", 0.1749, 0.8954, 0.7395], ["Nb", 0.1357, 0.0637, 0.8816], ["Nb", 0.6959, 0.8475, 0.7923], ["O", 0.6495, 0.6789, 0.7775], ["O", 0.1381, 0.4066, 0.804], ["O", 0.3052, 0.6529, 0.9152], ["O", 0.8947, 0.4403, 0.776], ["Nb", 0.0952, 0.0903, 0.8005], ["O", 0.3158, 0.8998, 0.513], ["O", 0.1685, 0.6551, 0.9847], ["O", 0.2693, 0.4683, 0.4637], ["Nb", 0.2357, 0.2484, 0.9548], ["O", 0.0542, 0.9635, 0.8402], ["O", 0.7434, 0.7649, 0.9289], ["O", 0.1511, 0.1832, 0.7564], ["O", 0.8615, 0.3799, 0.9858], ["O", 0.4559, 0.147, 0.7904], ["O", 0.4823, 0.5966, 0.7209], ["O", 0.5374, 0.5557, 0.5964], ["O", 0.0049, 0.2351, 0.4494], ["O", 0.3833, 0.7464, 0.7741], ["O", 0.3804, 0.4763, 0.6652], ["O", 0.2022, 0.6814, 0.5104], ["O", 0.5133, 0.0657, 0.8601], ["O", 0.3731, 0.379, 0.3837], ["Nb", 0.1158, 0.4917, 0.8487], ["O", 0.3973, 0.2851, 0.7157], ["O", 0.9151, 0.8135, 0.8793], ["O", 0.2409, 0.4459, 0.9636], ["Nb", 0.2152, 0.7441, 0.7626], ["O", 0.557, 0.6224, 0.9012], ["O", 0.0892, 0.6498, 0.8813], ["O", 0.0115, 0.463, 0.4821], ["O", 0.4029, 0.8052, 0.8536], ["Nb", 0.3965, 0.6457, 0.6753], ["O", 0.9198, 0.2049, 0.8005], ["Nb", 0.8685, 0.8922, 0.9253], ["O", 0.4195, 0.7069, 0.5439], ["Nb", 0.8281, 0.1046, 0.7623], ["Nb", 0.5234, 0.2364, 0.7561], ["O", 0.7661, 0.397, 0.4786], ["Nb", 0.1713, 0.5118, 0.4974], ["Si", 0.637, 0.6647, 0.9373], ["O", 0.9936, 0.5915, 0.9525], ["O", 0.9819, 0.8185, 0.9592], ["O", 0.7649, 0.0193, 0.8955], ["O", 0.7963, 0.2922, 0.4107], ["O", 0.3216, 0.176, 0.5399], ["O", 0.7309, 0.5025, 0.8272], ["O", 0.2025, 0.2226, 0.4067], ["O", 0.5, 0.9282, 0.406], ["O", 0.0684, 0.3938, 0.7231], ["O", 0.1291, 0.6273, 0.3843], ["Nb", 0.4015, 0.9712, 0.8308], ["O", 0.6139, 0.133, 0.9877], ["O", 0.7257, 0.256, 0.852], ["Si", 0.1097, 0.1452, 0.4319], ["O", 0.8787, 0.8054, 0.8025], ["O", 0.7533, 0.0158, 0.8172], ["O", 0.2867, 0.5467, 0.8497], ["O", 0.466, 0.1808, 0.6532], ["O", 0.136, 0.4303, 0.8996], ["O", 0.7792, 0.3613, 0.5571], ["Si", 0.2891, 0.7722, 0.534], ["Nb", 0.321, 0.0658, 0.498], ["O", 0.9081, 0.18, 0.7208], ["O", 0.1607, 0.7799, 0.8087], ["O", 0.454, 0.0966, 0.4756], ["O", 0.1859, 0.2718, 0.6713], ["O", 0.4077, 0.2655, 0.9702], ["O", 0.5043, 0.748, 0.4671], ["O", 0.261, 0.0181, 0.8039], ["O", 0.4044, 0.8912, 0.6142], ["O", 0.2222, 0.806, 0.5726], ["O", 0.2327, 0.086, 0.9745], ["O", 0.6822, 0.7469, 0.4059], ["O", 0.0169, 0.0084, 0.9137], ["O", 0.3784, 0.9967, 0.6909], ["O", 0.9598, 0.4785, 0.4093], ["Nb", 0.3653, 0.3311, 0.558], ["O", 0.7933, 0.9827, 0.9649], ["Si", 0.5398, 0.8604, 0.6314], ["O", 0.5195, 0.3694, 0.5357], ["Nb", 0.1425, 0.5764, 0.9255], ["Nb", 0.903, 0.3734, 0.4463], ["O", 0.0422, 0.0384, 0.409], ["O", 0.6846, 0.7515, 0.8404], ["Nb", 0.0536, 0.4923, 0.7651], ["O", 0.2293, 0.2005, 0.9084], ["O", 0.1824, 0.8744, 0.6424], ["O", 0.5038, 0.5884, 0.8248]]}, "structure_after_r2scan": {"lattice_angstrom": [[10.88, 0.0, 0.0], [0.0, 10.88, 0.0], [0.0, 0.0, 36.666]], "sites_fractional": [["Si", 0.9792, 0.9745, 0.3702], ["Si", 0.272, 0.2739, 0.3698], ["Si", 0.0207, 0.5286, 0.3706], ["Si", 0.2377, 0.7196, 0.3711], ["Si", 0.531, 0.0137, 0.3709], ["Si", 0.7271, 0.2262, 0.3709], ["Si", 0.469, 0.485, 0.371], ["Si", 0.7635, 0.7821, 0.3707], ["Si", 0.1239, 0.3784, 0.3346], ["Si", 0.3786, 0.1227, 0.3364], ["Si", 0.129, 0.8704, 0.336], ["Si", 0.3703, 0.6193, 0.3306], ["Si", 0.6217, 0.377, 0.3366], ["Si", 0.8753, 0.1237, 0.3346], ["Si", 0.6303, 0.8815, 0.3302], ["Si", 0.8711, 0.6306, 0.3358], ["Si", 1.0, 0.2505, 0.2976], ["Si", 0.2509, 1.0, 0.2984], ["Si", 0.0005, 0.7502, 0.2975], ["Si", 0.246, 0.4969, 0.2949], ["Si", 0.5002, 0.2499, 0.2978], ["Si", 0.7545, 0.0042, 0.2948], ["Si", 0.5002, 0.7501, 0.2967], ["Si", 0.7493, 0.5, 0.2985], ["Si", 0.125, 0.125, 0.2596], ["Si", 0.375, 0.375, 0.2596], ["Si", 0.125, 0.625, 0.2596], ["Si", 0.375, 0.875, 0.2596], ["Si", 0.625, 0.125, 0.2596], ["Si", 0.875, 0.375, 0.2596], ["Si", 0.625, 0.625, 0.2596], ["Si", 0.875, 0.875, 0.2596], ["Si", 0.0, 0.0, 0.2225], ["Si", 0.25, 0.25, 0.2225], ["Si", 0.0, 0.5, 0.2225], ["Si", 0.25, 0.75, 0.2225], ["Si", 0.5, 0.0, 0.2225], ["Si", 0.75, 0.25, 0.2225], ["Si", 0.5, 0.5, 0.2225], ["Si", 0.75, 0.75, 0.2225], ["Si", 0.125, 0.375, 0.1854], ["Si", 0.375, 0.125, 0.1854], ["Si", 0.125, 0.875, 0.1854], ["Si", 0.375, 0.625, 0.1854], ["Si", 0.625, 0.375, 0.1854], ["Si", 0.875, 0.125, 0.1854], ["Si", 0.625, 0.875, 0.1854], ["Si", 0.875, 0.625, 0.1854], ["Si", 0.0, 0.25, 0.1484], ["Si", 0.25, 0.0, 0.1484], ["Si", 0.0, 0.75, 0.1484], ["Si", 0.25, 0.5, 0.1484], ["Si", 0.5, 0.25, 0.1484], ["Si", 0.75, 0.0, 0.1484], ["Si", 0.5, 0.75, 0.1484], ["Si", 0.75, 0.5, 0.1484], ["Si", 0.125, 0.125, 0.1113], ["Si", 0.375, 0.375, 0.1113], ["Si", 0.125, 0.625, 0.1113], ["Si", 0.375, 0.875, 0.1113], ["Si", 0.625, 0.125, 0.1113], ["Si", 0.875, 0.375, 0.1113], ["Si", 0.625, 0.625, 0.1113], ["Si", 0.875, 0.875, 0.1113], ["Si", 0.0013, 0.9969, 0.072], ["Si", 0.248, 0.2513, 0.0746], ["Si", 0.9933, 0.5075, 0.0755], ["Si", 0.2478, 0.7495, 0.0733], ["Si", 0.506, 0.9946, 0.0768], ["Si", 0.7482, 0.2513, 0.0735], ["Si", 0.5032, 0.4975, 0.0737], ["Si", 0.7528, 0.7498, 0.0719], ["Si", 0.1177, 0.3834, 0.0404], ["Si", 0.3766, 0.1154, 0.0428], ["Si", 0.1158, 0.8606, 0.0333], ["Si", 0.3816, 0.6242, 0.0372], ["Si", 0.6184, 0.37, 0.0344], ["Si", 0.8743, 0.1283, 0.0357], ["Si", 0.6259, 0.8786, 0.036], ["Si", 0.8748, 0.6216, 0.0329], ["Si", 0.9757, 0.284, 0.0021], ["Si", 0.2737, 0.9754, 0.0058], ["Si", 0.0208, 0.7039, 0.99], ["Si", 0.2349, 0.5158, 0.0036], ["Si", 0.504, 0.2171, 0.002], ["Si", 0.7229, 0.0306, 0.9997], ["Si", 0.4774, 0.7752, 0.0008], ["Si", 0.7627, 0.4759, 0.9981], ["Nb", 0.4087, 0.6113, 0.8768], ["Si", 0.5122, 0.0449, 0.6734], ["O", 0.1168, 0.1553, 0.843], ["O", 0.5197, 0.3859, 0.7659], ["O", 0.3065, 0.6508, 0.6297], ["O", 0.3739, 0.8771, 0.9884], ["Nb", 0.2362, 0.9019, 0.6916], ["Nb", 0.8406, 0.3271, 0.8197], ["O", 0.2894, 0.7149, 0.7008], ["Nb", 0.6811, 0.0629, 0.8556], ["Nb", 0.0038, 0.7533, 0.8379], ["O", 0.709, 0.195, 0.7663], ["Si", 0.651, 0.5896, 0.8213], ["Nb", 0.5561, 0.6551, 0.56], ["O", 0.5432, 0.8808, 0.8043], ["O", 0.2324, 0.4057, 0.5353], ["O", 0.9557, 0.3621, 0.8526], ["O", 0.8738, 0.8771, 0.3837], ["O", 0.284, 0.5266, 0.7631], ["O", 0.5051, 0.5697, 0.4054], ["O", 0.588, 0.1038, 0.7064], ["O", 0.3455, 0.3099, 0.6041], ["Si", 0.2698, 0.7836, 0.6137], ["Nb", 0.6767, 0.4045, 0.521], ["Nb", 0.0865, 0.195, 0.7136], ["O", 0.1791, 0.0842, 0.4652], ["O", 0.0765, 0.6241, 0.7485], ["O", 0.5353, 0.7158, 0.9639], ["Nb", 0.4531, 0.5482, 0.7674], ["O", 0.6274, 0.1226, 0.3841], ["O", 0.5906, 0.9541, 0.6466], ["O", 0.6143, 0.7893, 0.5901], ["O", 0.1391, 0.0401, 0.6901], ["O", 0.2797, 0.9512, 0.8776], ["O", 0.6677, 0.5793, 0.5271], ["O", 0.3218, 0.7532, 0.4058], ["O", 0.6991, 0.5338, 0.9612], ["O", 0.0648, 0.2475, 0.9675], ["Nb", 0.5013, 0.748, 0.4197], ["O", 0.9827, 0.9756, 0.7728], ["Nb", 0.3476, 0.2846, 0.6624], ["O", 0.5305, 0.723, 0.6554], ["O", 0.0226, 0.572, 0.8199], ["O", 0.7489, 0.9178, 0.7521], ["O", 0.1852, 0.8717, 0.7404], ["Nb", 0.1395, 0.0432, 0.8828], ["Nb", 0.6998, 0.8163, 0.7937], ["O", 0.6485, 0.6461, 0.7782], ["O", 0.1489, 0.384, 0.8058], ["O", 0.3062, 0.6308, 0.9168], ["O", 0.9021, 0.4109, 0.7759], ["Nb", 0.1028, 0.0553, 0.8004], ["O", 0.2861, 0.8806, 0.514], ["O", 0.1693, 0.6438, 0.985], ["O", 0.2429, 0.4687, 0.4581], ["Nb", 0.2343, 0.2343, 0.9543], ["O", 0.0632, 0.9325, 0.8403], ["O", 0.7433, 0.7479, 0.9291], ["O", 0.1571, 0.152, 0.7574], ["O", 0.8656, 0.3723, 0.986], ["O", 0.4599, 0.1281, 0.7788], ["O", 0.4923, 0.583, 0.719], ["O", 0.5288, 0.5374, 0.59], ["O", 0.0027, 0.23, 0.4459], ["O", 0.393, 0.7241, 0.7742], ["O", 0.3911, 0.4524, 0.6637], ["O", 0.174, 0.664, 0.5111], ["O", 0.5065, 0.0397, 0.8578], ["O", 0.3729, 0.3752, 0.3835], ["Nb", 0.1181, 0.4658, 0.8518], ["O", 0.4004, 0.2592, 0.7101], ["O", 0.9206, 0.7912, 0.8802], ["O", 0.2384, 0.4353, 0.9643], ["Nb", 0.2254, 0.7185, 0.7632], ["O", 0.5611, 0.5949, 0.9034], ["O", 0.0966, 0.6267, 0.8804], ["O", 0.9936, 0.4498, 0.4824], ["O", 0.4022, 0.7649, 0.8557], ["Nb", 0.4042, 0.6212, 0.6737], ["O", 0.9209, 0.1724, 0.7999], ["Nb", 0.8655, 0.8764, 0.9264], ["O", 0.3975, 0.685, 0.5408], ["Nb", 0.8325, 0.071, 0.762], ["Nb", 0.5346, 0.2168, 0.7474], ["O", 0.7547, 0.375, 0.4755], ["Nb", 0.1533, 0.4965, 0.4953], ["Si", 0.6378, 0.6477, 0.9391], ["O", 0.993, 0.588, 0.9533], ["O", 0.9792, 0.8089, 0.9596], ["O", 0.7558, 0.9921, 0.8937], ["O", 0.7933, 0.2855, 0.4071], ["O", 0.3141, 0.1531, 0.539], ["O", 0.7342, 0.4693, 0.8265], ["O", 0.2053, 0.2149, 0.4058], ["O", 0.4961, 0.9252, 0.4044], ["O", 0.0823, 0.366, 0.7261], ["O", 0.1256, 0.6263, 0.3838], ["Nb", 0.3984, 0.9269, 0.8343], ["O", 0.6135, 0.1261, 0.9861], ["O", 0.7268, 0.2246, 0.8494], ["Si", 0.1087, 0.1387, 0.4298], ["O", 0.8831, 0.7751, 0.8043], ["O", 0.7577, 0.9886, 0.8163], ["O", 0.2934, 0.4981, 0.8555], ["O", 0.4483, 0.148, 0.6475], ["O", 0.1203, 0.4106, 0.9033], ["O", 0.7735, 0.3492, 0.5534], ["Si", 0.265, 0.7508, 0.5342], ["Nb", 0.3091, 0.0427, 0.4973], ["O", 0.9217, 0.1452, 0.7205], ["O", 0.1696, 0.7493, 0.8093], ["O", 0.4472, 0.061, 0.4765], ["O", 0.182, 0.2578, 0.6697], ["O", 0.4058, 0.2547, 0.9693], ["O", 0.5025, 0.7476, 0.4664], ["O", 0.2724, 0.9863, 0.8047], ["O", 0.3981, 0.8627, 0.6108], ["O", 0.2052, 0.7781, 0.5742], ["O", 0.2337, 0.0722, 0.9729], ["O", 0.6796, 0.7445, 0.405], ["O", 0.0113, 0.9936, 0.9118], ["O", 0.3964, 0.9611, 0.6899], ["O", 0.9574, 0.4747, 0.4086], ["Nb", 0.3574, 0.3097, 0.5551], ["O", 0.7899, 0.9729, 0.9639], ["Si", 0.5372, 0.8348, 0.6256], ["O", 0.5106, 0.3426, 0.5328], ["Nb", 0.1374, 0.5592, 0.9286], ["Nb", 0.895, 0.3633, 0.4429], ["O", 0.0427, 0.0312, 0.4072], ["O", 0.6898, 0.717, 0.8408], ["Nb", 0.0626, 0.4663, 0.7679], ["O", 0.2274, 0.1832, 0.9071], ["O", 0.1841, 0.8495, 0.6443], ["O", 0.5052, 0.5546, 0.8254]]}, "definitions": "The barrier for holes is the channel's valence edge less the insulator's, and that for electrons is the insulator's conduction edge less the channel's. By our own rule, the glass's valence edge passes over one filled level for every 20 anions, which in oxides usually puts it 0.2 to 0.7 eV under the highest, and with nitrogen can put it further. Its conduction edge passes over up to as many empty levels that are spread over fewer than ten atoms.", "notes_on_the_results": {"why_null": "Most of this design's stacks have no gap, so charge can cross their interfaces and pin the line-up. The mean barriers are left null, as are those of each stack with no gap."}, "run_times": ["r²SCAN and HSE06 on the channel's crystal in our DFT code (8 atoms): 26 s on 16 vCPUs (Intel Xeon).", "melt, quench and vibrations of the glass with PET-MAD, 6 runs (102 atoms): 1,927 to 2,257 s each on 4 vCPUs (AMD EPYC).", "r²SCAN relaxation of the glass in our DFT code, 6 runs (102 atoms): 293 to 1,144 s each on 16 vCPUs (AMD EPYC, Intel Xeon).", "levels of the glass in our DFT code, once with HSE06 and twice with dielectric-dependent PBE0, 6 runs (102 atoms): 356 to 1,213 s each on 16 vCPUs (AMD EPYC, Intel Xeon).", "melt and quench of the insulator on the channel with PET-MAD, 10 runs (223 atoms): 582 to 1,445 s each on 16 vCPUs (AMD EPYC, Intel Xeon).", "r²SCAN relaxation of the stack in our DFT code, 10 runs (223 atoms): 152 to 342 s each on 16 vCPUs (AMD EPYC, Intel Xeon)."]}